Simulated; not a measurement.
{"material": "amorphous Si₇₂Mg₂₈ oxynitride with 34% N", "family": "silicate, aluminate and oxynitride glasses", "design": {"Al": 0, "Mg": 28, "Sr": 0, "La": 0, "Y": 0, "Sc": 0, "Ta": 0, "Ti": 0, "nitrogen": 34}, "nominal_atomic_percent": {"Si": 29.15, "Mg": 11.34, "O": 39.28, "N": 20.23}, "method": "A learned potential (a NEP fitted to r²SCAN) cooled 16 melts of about 400 atoms from 4134 K at 7 K/ps in LAMMPS. Anions were kept from pairing in the melts, and any percentage of N in the name is of the anions. The densities and neighbours are the potential's, at 300 K, over the 16 that stayed amorphous. The mean coordination counts the anions around a cation, which lie within 2.7 Å of Mg and 2.1 Å of Si, or 0.1 Å more for nitrogen. The neighbours are counted in the same way. The rest are means over small cells, which the potential quenched faster. r²SCAN in the DFT code relaxed the atoms without spin, in a cell whose volume the potential had set, and HSE06 was run on the result. A gap lies between a cell's highest filled and lowest empty levels at Γ, so tail and defect states count. The formation energy is from the elements' crystals and O₂ and N₂ molecules, with no correction. The quench is many orders of magnitude faster than any real melt's, and the glass has no hydrogen or pores, so a deposited film may be denser or lighter. This composition may crystallise, unmix or lose nitrogen when it is really melted.", "check_against_measurements": {"summary": "This method's density was compared with 56 measurements on bulk silicate, aluminate and oxynitride glasses, of which 23 were new after the potential's last refit. It was 4% low on average and 11% low at worst, in the only glass with Ta, and a change between two glasses was off by 3.7% (root mean square). Only one glass had Ti, and every one with nitrogen also had Mg, Sr, Sc, Y or La. The number density is the same quantity over the known mean mass, so it has the same errors. No deposited film was compared, and nor was any gap, formation energy or coordination number.", "properties": {"density": {"bar": "met", "least_change_taken_as_resolved": "8%"}, "number density": {"bar": "met", "least_change_taken_as_resolved": "8%"}}}, "density_g_per_cm3": {"mean": 2.706, "standard_error": 0.009}, "atoms_per_nm3": {"mean": 81.23, "standard_error": 0.279}, "mean_coordination": {"mean": 4.198, "standard_error": 0.008}, "formation_energy_ev_per_atom": {"mean": -2.21, "standard_error": 0.004}, "r2scan_gap_ev": {"mean": 3.428, "standard_error": 0.121}, "hse06_gap_ev": {"mean": 4.343, "standard_error": 0.126}, "each_glass_density_g_per_cm3": [2.748, 2.743, 2.704, 2.646, 2.769, 2.689, 2.643, 2.756, 2.693, 2.719, 2.689, 2.692, 2.685, 2.721, 2.67, 2.725], "neighbours": {"Mg": {"O": {"number": 3.441, "distance_angstrom": 2.106}, "N": {"number": 1.251, "distance_angstrom": 2.197}}, "Si": {"O": {"number": 2.235, "distance_angstrom": 1.649}, "N": {"number": 1.77, "distance_angstrom": 1.727}}}, "small_cells": {"asked": 6, "relaxed": 6, "with_hse06": 6, "whose_relaxation_ended_early": 0, "with_crystalline_order": 0}, "run_times": ["a learned potential's quench at 7 K/ps in LAMMPS, 4 melts to a run, 4 runs (398 to 403 atoms): 4,863 to 6,128 s each on 4 vCPUs (AMD EPYC).", "a learned potential's quench of 6 small cells in LAMMPS (79 atoms): 305 s on 4 vCPUs (AMD EPYC).", "r²SCAN relaxation, 6 runs (79 atoms): 28 to 68 s each on 16 vCPUs (AMD EPYC, Intel Xeon).", "r²SCAN single point, 6 runs (79 atoms): 6 to 17 s each on 16 vCPUs (AMD EPYC, Intel Xeon).", "HSE06 single point, 6 runs (79 atoms): 12 to 31 s each on 16 vCPUs (AMD EPYC, Intel Xeon)."]}